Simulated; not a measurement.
{"formula": "Ba4AgAu", "space_group": "P4/mmm", "property": "optical response and colour of a metal", "method": {"name": "r²SCAN", "program": "dft", "known_error": "In our tests on 21 metals, its reflectance near 633 nm missed the measured one by 4 percentage points in the median, but by 19 to 28 in copper, TiN and AuAl₂, and in an earlier test by 38 in VN."}, "notes": ["The spectrum is that of independent particles, without local fields or spin–orbit coupling. The free electrons' damping isn't calculated, but taken as 0.1 eV. The transitions between bands are smeared by 0.1 eV, and their lifetimes, which would smooth peaks and dips, are left out.", "A reflectance is a flat surface's at normal incidence, and the colour is that of its mirror reflection in daylight. They and ε are means over polarisations. The film is free-standing and has that mean ε, and the sunlight is AM1.5G. The sphere is far smaller than the wavelength, and a value for a range is a mean over photon energy. The dip is the lowest clear local minimum from 390 to 750 nm, and its place is only rough.", "These are the figures of the magnetic order that is given, and can change much with that order. The plasma energy and colour can be far off if the moments are false.", "The lowest plasmon is taken as the first energy at which ε₁ rises through zero with an ε₂ under 2, or under 5 if that zero is sharp. The strongest peak of energy loss can lie far higher.", "The remaining notes are on the crystal's structure and ground state.", "r²SCAN can give a metal moments that are too large, or that the real one lacks, and can choose the wrong order."], "caution": "The crystal's structure or ground state is in some doubt; see the notes after the results.", "structure": {"cell": {"a": 5.687, "c": 8.009}, "sites": [["Ba", "4i", 0, 0.5, 0.2586], ["Ag", "1a", 0, 0, 0], ["Au", "1d", 0.5, 0.5, 0.5]], "relaxed_in": "r²SCAN", "starting_structure": "a calculated one from the Alexandria database"}, "values": {"unscreened_plasma_energy_of_free_electrons_eV": 2.89, "least_unscreened_plasma_energy_over_polarisations_eV": 2.7, "polarisation_of_plasmon_and_onset": "none, as they are those of the mean ε", "lowest_plasmon_eV": 7.9, "interband_onset_eV": null, "reflectance_percent": {"450 nm": 13, "550 nm": 40, "633 nm": 57, "650 nm": 62}, "permittivity_at_633_nm": {"ε1": -4.0, "ε2": 4.0}, "dip_in_reflectance": {"wavelength_nm": 450, "reflectance_percent": 13}, "interband_ε2": {"0.5 eV": 43, "0.75 eV": 24, "1 eV": 23, "1.25 eV": 20, "1.5 eV": 13, "2 eV": 3.9, "3 eV": 4.1, "5 eV": 3.8}, "plasmonic_quality_−ε1/ε2_at_633_nm": 1.0, "colour_CIELAB": {"L*": 71, "a*": 3, "b*": 39, "C*": 39}, "sunlight_absorbed_by_an_opaque_piece_percent": 47, "daylight_through_a_10_nm_film_percent": 67, "width_of_hyperbolic_range_eV": 0.0, "absorption_of_a_small_sphere_in_water_um2_per_um3": {"400 to 700 nm": 38, "700 to 1350 nm": 8.7}, "mean_interband_ε2_from_800_to_2500_nm": 23}, "ground_state": {"method": "r²SCAN", "program": "dft", "energy_above_hull_meV_per_atom": 53, "magnetic_order": "ferromagnetic", "kind_of_order_is_decided_in_this_method": false}, "notes_on_the_results": {"notes": ["The free electrons' plasma energy is 2.89 eV (3.0 across c and 2.7 along c). The mean ε₁ first rises through zero at 2.58 eV, but with an ε₂ of 2.4 that is too damped to count as a plasmon. With such a loss a zero counts only if its width is under a fifth of its energy, and this one's width is 0.52 eV. The lowest zero that is sharp, or has little loss, is the plasmon at 7.90 eV. By axis, the lowest plasmons are: 2.58 eV across c and 7.96 eV (a zero at 2.58 eV is too damped) along c.", "Up to 8 eV, the mean ε₂ of the transitions between bands has a local peak of 5.9 at 3.6 eV. It is already over 1 at 0.3 eV, the lowest energy that is looked at, so no onset is given. A clear window, in which it stays under 1 just above the plasmon, is looked for only where the plasmon lies under 5 eV.", "At 633 nm, depending on the polarisation, it reflects 56% across c and 60% along c, a contrast of 4 points.", "Between 0.5 and 5 eV, a small sphere of it in water absorbs with its most prominent peak at 2.20 eV, where its cross-section for each volume is 55 μm² per μm³ and ε is −2.2 + 3.5i. By 5 eV that cross-section has risen further, to 84. The sphere's plasmon needs ε₁ near −3.5 and a small ε₂.", "From 4.21 eV to 4.32 eV, ε₁ is negative for one polarisation and positive for another, and that is the widest of several such stretches. But to count as hyperbolic it has to be larger in size than ε₂ in both, and no such range is 0.05 eV wide. Within that stretch it comes nearest at 4.29 eV, where ε is −0.16 + 5.3i across c and 0.22 + 5.5i along c.", "The remaining notes are on the crystal's structure and ground state.", "The crystal's relaxation began in space group C2/m with 6 atoms in the primitive cell, and ended within 0.03 Å of the higher symmetry of space group P4/mmm.", "The magnetic order is undecided, since no order with opposed spins was tried."]}, "run_times": {"this_property": ["r²SCAN single point with independent-particle optics (6 atoms, 360 k-points, 180-point k-mesh for the optics, 129 bands, k·p interpolation between the k-points, spin-polarised): 3.4 min on 16 vCPUs (AMD EPYC)."]}}